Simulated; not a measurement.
{"formula": "Sr2Cu2Ga3", "space_group": "C2/m", "property": "plasma frequency and Fermi velocity", "method": {"name": "r²SCAN", "program": "The DFT code and BoltzTraP2 26.3.1", "known_error": "In our tests on 28 metals, its plasma frequencies missed the measured ones by 13% in the median and were mostly too high, most of all in the magnets Fe and FeSn, at 1.7 and 2.6 times the measured."}, "notes": ["BoltzTraP2 interpolated the bands from 2822 irreducible k-points. The sums over the Fermi surface are at 300 K, without spin–orbit coupling. The plasma frequency is Drude's, unscreened. All electrons are taken to have one mean free path λ, which isn't calculated. Correlations that make electrons heavier are left out."], "structure": {"cell": {"a": 11.642, "b": 4.204, "c": 6.768, "beta": 100.74}, "sites": [["Sr", "4i", 0.323, 0, 0.2752], ["Cu", "4i", 0.4254, 0, 0.8252], ["Ga", "2a", 0, 0, 0], ["Ga", "4i", 0.0675, 0, 0.3732]], "relaxed_in": "r²SCAN", "starting_structure": "a calculated one from the Alexandria database"}, "values": {"plasma_frequency_eV": 3.89, "rms_fermi_velocity_1e5_m_per_s": 6.12, "resistivity_times_mean_free_path_1e-16_ohm_m2": 21.9, "lowest_plasma_frequency_eV": 1.98, "highest_plasma_frequency_eV": 4.68, "resistivity_times_mean_free_path_along_best_axis_1e-16_ohm_m2": 15.5, "resistivity_times_mean_free_path_along_worst_axis_1e-16_ohm_m2": 61.9}, "ground_state": {"method": "r²SCAN", "program": "dft", "energy_above_hull_meV_per_atom": 87, "magnetic_order": "none"}, "notes_on_the_results": {"notes": ["The plasma frequency is 4.68 eV along b, 4.41 at 5° from the normal to the ab plane and 1.98 at 5° from a, with a root mean square of 3.89. On their own k-mesh, these sums have 0.36 states per eV and atom at the Fermi level.", "The resistivity times λ is 15.5 × 10⁻¹⁶ Ω m² at 5° from the normal to the ab plane, 17.6 along b and 61.9 at 5° from a, with a harmonic mean of 21.9."]}, "run_times": {"this_property": ["r²SCAN single point with band energies, 8 runs (7 atoms, 288 k-points): from 8 s (bands at 320 k-points) to 31 s (bands at 1,014 k-points) on 16 vCPUs, summing to 2.4 min.", "BoltzTraP2, band interpolation and Boltzmann transport, 4 runs (7 atoms, 5 bands): from 4 s (137 irreducible k-points) to 60 s (2,822 irreducible k-points) on 4 vCPUs (AMD EPYC), summing to 82 s.", "Together these used 44 vCPU-minutes."]}}